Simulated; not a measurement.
{"formula": "MgCdO2", "space_group": "Cm", "property": "point defect", "of": {"defect": "O vacancy", "site": ["O", "2a", 0.3088, 0, 0.4593]}, "method": {"name": "r²SCAN supercell at one k-point, searched from several starting structures in PBEsol, relaxed in VASP, given its energies by single points in our DFT code, corrected for its size, and set against HSE06's band edges", "program": "VASP 6.6.1 for the supercells' structures, with our DFT code for their energies, our DFT code for the band edges and the permittivity, and pydefect 0.10.1 for the correction", "known_error": "Seven anion vacancies' levels were 0.6 eV from measured ones on average; formation energies were 0.5 eV off for Schottky and Frenkel pairs, nearly all in halides, and a like calculation of neutral oxygen vacancies was 0.8 eV off. All those tests but the oxygen vacancies' had VASP's energies for the supercells, and not our DFT code's. The cells weren't relaxed again in our DFT code, which would usually change the energies only slightly. A capture's relaxation and emission peak are more sensitive to that."}, "notes": ["The remaining notes are on the crystal's structure and ground state.", "The gap of an oxide of Zn, Cd, In or tetravalent Sn in r²SCAN is often half the real one."], "caution": "Some of these results are doubtful; see the notes after them.", "structure": {"cell": {"a": 11.229, "b": 3.363, "c": 5.952, "beta": 99.67}, "sites": [["Mg", "2a", 0, 0, 0], ["Mg", "2a", 0.2581, 0, 0.7583], ["Cd", "2a", 0.5074, 0, 0.5137], ["Cd", "2a", 0.7488, 0, 0.2342], ["O", "2a", 0.0811, 0, 0.7308], ["O", "2a", 0.3088, 0, 0.4593], ["O", "2a", 0.549, 0, 0.1668], ["O", "2a", 0.8222, 0, 0.9148]], "relaxed_in": "r²SCAN", "starting_structure": "a calculated one from the Alexandria database"}, "values": {"host_band_gap_eV": 2.42, "stable_charges": [2, 0], "further_charges_may_be_stable": true, "transition_levels": [{"charges": "+2/0", "above_valence_band_eV": 1.33, "below_conduction_band_eV": 1.09}], "formation_energy_with_fermi_level_at_valence_band_top_eV": {"+2": -2.04, "+1": -0.69, "0": 0.63}, "formation_energy_with_fermi_level_in_mid_gap_eV": 0.38, "growth_for_these_energies": {"favours_the_defect": "most", "chemical_potentials_from_elements_at_0_K_eV": {"O": -2.51}, "in_equilibrium_with": ["the phases into which the crystal would decompose, in its place", "elemental Cd", "solid CdO from the Materials Project"]}, "opposite_growth": {"chemical_potentials_from_elements_at_0_K_eV": {"O": -1.1}, "in_equilibrium_with": ["the phases into which the crystal would decompose, in its place", "O₂ gas at 1000 K and 1 bar"], "adds_to_formation_energy_eV": 1.41}}, "ground_state": {"method": "r²SCAN", "program": "our DFT code", "energy_above_hull_meV_per_atom": 121, "magnetic_order": "none"}, "notes_on_the_results": {"notes": ["Charges from +2 to 0 were calculated, in a supercell of 72 atoms whose images lie 10.1 Å apart. There, at one mean-value k-point, away from Γ, VASP relaxed nine defect structures with PBEsol, and then, with r²SCAN, the best at each charge that the defect held. A relaxation stops, often at its first step in the second functional, once it is predicted to gain under 4 meV more in the first or 8 meV in the second, and that gain is counted. One that runs out of steps may have up to 50 meV left. The size correction (after Kumagai and Oba) uses a static permittivity of 7.3 to 8.1 by axis. Of three sites it is on the one that is lowest at a charge of +2, by 0.41 and 0.90 eV in PBEsol. Its other charges were started only there, and on another site its levels may differ. Of the four sites that O has, only three were calculated.", "Aligned by the mean electrostatic potential, HSE06's valence-band top lies 0.72 eV below r²SCAN's, and its conduction-band bottom 0.25 eV above r²SCAN's, whose gap is 1.45 eV with the supercell's settings. Unless it is said below, a deep level stays put while those edges move, so its depth changes by that edge's shift.", "The formation energies and levels are from single points in our DFT code with r²SCAN, at the same k-point, on the structures that VASP relaxed: the perfect cell's and the defect's at charges of +2, +1 and 0. The elements' energies are our DFT code's too, as the chemical potentials are. The structures, the spins, the orbitals that decide which states count and the relaxation that follows a capture are VASP's. So are r²SCAN's own gap and band edges above, and the energy by which the perfect crystal traps a carrier, which therefore compares only roughly with the energies here.", "The level (+2/0) takes more than one electron at once, but there the charge +1 lies 0.02 eV higher, so near that a negative U isn't shown.", "At a charge of +2, its nearest Mg (at first 1.96 Å away) moves about 0.4 Å outwards, and its 3 nearest Cd (at first 2.19 Å away) move about 0.35 Å outwards. At a charge of 0, its nearest Mg (at first 1.96 Å away) moves about 0.15 Å outwards, and its 3 nearest Cd (at first 2.19 Å away) move about 0.3 Å inwards.", "These energies put the crystal 121 meV per atom above its competing phases of other formulas, so it is taken as level with them, which narrows the chemical potentials' range or fixes them.", "No figures are given for its capture of a hole at a charge of 0, since the runs don't settle how much energy the atoms then give to phonons.", "No run was made at a negative charge, since the search stops where PBEsol shows no level of the defect's own for more electrons, so such a state isn't ruled out.", "O₂ is taken as no richer than at 1000 K and 1 bar, and all else is at 0 K. With the Fermi level less than 1.02 eV above the valence-band top its energy is below zero, so it would form until it had pushed the Fermi level back. No growth is in equilibrium with so unstable a crystal. Its own atoms' chemical potentials are on average 0.12 eV higher than those that are used, and one element's may be many times that, which would shift the formation energies, but not the levels.", "HSE06 often makes so wide a gap too narrow, by a few tenths of an eV or, in the widest, by over 2 eV, so levels may lie further from one edge or both than is given, and one just inside the true gap may be missed. The edges' error also passes into the formation energies of charged states, and of those with a shallow or localised carrier.", "The remaining notes are on the crystal's structure and ground state.", "Another structure of this formula, one from OQMD in space group R-3m, lies 62 meV per atom below the crystal."]}, "run_times": {"this_property": ["Our DFT code, r²SCAN single point (8 atoms, 80 k-points): 5 s on 4 vCPUs (AMD EPYC).", "Our DFT code, HSE06 single point (8 atoms, 128 k-points): 41 s on 16 vCPUs (AMD EPYC).", "Our DFT code, r²SCAN single point with band energies (8 atoms, 225 k-points, bands at 4 k-points): 7 s on 4 vCPUs (AMD EPYC).", "Our DFT code, r²SCAN DFPT Γ-point phonons, permittivity and Born charges with their ground state (8 atoms, 216 k-points, further k-points of its own for the field's response): 83 s on 16 vCPUs (AMD EPYC).", "pydefect, finite-size charge corrections, 10 runs: 2 to 3 s each on 4 vCPUs (AMD EPYC), summing to 21 s.", "Our DFT code, r²SCAN single point, 4 runs (1 k-point): from 27 s (71 atoms) to 53 s (72 atoms) on 4 vCPUs (Intel Xeon), summing to 2.6 min.", "Its runs, timed or not, include those on the perfect crystal, and any on an element, but not those behind its hull of competing phases."]}}